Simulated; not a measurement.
{"formula": "Rb5KF5", "space_group": "C2/m", "property": "relaxed structure and formation energy", "method": {"name": "r²SCAN+rVV10", "program": "dft"}, "notes": ["A learned potential took the relaxation's first steps, and DFT finished it. No distortion of lower symmetry was looked for, except any that an order of spins or orbitals brings, so the crystal may be unstable against one.", "The hull is built from a list of measured and predicted phases of these elements, in the same method. Most of those were relaxed by a learned potential and then loosely by DFT, which in a few left the potential's cell as it was.", "The states at the Fermi level are averaged over about 0.1 eV.", "A label such as Rb1 counts that element's sites, in the structure's order.", "The formation energy is relative to bcc Rb, bcc K and F₂ molecules.", "Our list of phases has no other structure of this formula, so none was compared.", "Without a U, r²SCAN+rVV10 can turn an insulating oxide or halide with moments into a metal.", "r²SCAN+rVV10 can give a metal moments that are too large, or that the real one lacks, and can choose the wrong order."], "caution": "Some of these results are doubtful; see the notes after them.", "structure": {"cell": {"a": 12.618, "b": 5.606, "c": 7.991, "beta": 108.68}, "sites": [["Rb", "2a", 0, 0, 0], ["Rb", "4i", 0.322, 0, 0.1762], ["Rb", "4i", 0.3306, 0, 0.6522], ["K", "2c", 0, 0, 0.5], ["F", "2d", 0, 0.5, 0.5], ["F", "4i", 0.1564, 0, 0.3397], ["F", "4i", 0.1641, 0, 0.821]], "relaxed_in": "r²SCAN+rVV10", "before_relaxation": {"source": "a calculated one from the Alexandria database", "space_group": "C2/m", "cell": {"a": 12.967, "b": 5.727, "c": 8.224, "beta": 108.56}, "sites": [["Rb", "2a", 0, 0, 0], ["Rb", "4i", 0.3239, 0, 0.176], ["Rb", "4i", 0.3304, 0, 0.6524], ["K", "2c", 0, 0, 0.5], ["F", "2d", 0, 0.5, 0.5], ["F", "4i", 0.1591, 0, 0.3394], ["F", "4i", 0.1646, 0, 0.8223]]}}, "values": {"formation_energy_eV_per_atom": -2.594, "energy_above_hull_meV_per_atom": 66, "cohesive_energy_eV_per_atom": 3.46, "band_gap_eV": 0.0, "states_at_fermi_level_per_eV_per_atom": 0.1, "unenhanced_sommerfeld_coefficient_mJ_per_K2_per_mol_of_atoms": 0.23, "density_g_per_cm3": 3.48, "volume_Å3_per_atom": 24.34, "magnetic_order": "ferromagnetic", "kind_of_order_is_decided_in_this_method": false, "net_moment_μB_per_formula_unit": 0.88, "dimensions_of_bonding": 3, "is_polar": false, "nearest_neighbours_Å": {"K–F": 2.68, "Rb–F": 2.75}, "neighbours": {"Rb1": "4 F (2 at 2.80 and 2 at 2.87 Å) [RbF₄ square, angles 85 to 95°]", "Rb2": "5 F at 2.80 to 2.90 Å [RbF₅ square pyramid]", "Rb3": "5 F at 2.75 to 2.84 Å [RbF₅ square pyramid]", "K": "6 F (2 at 2.68, 2 at 2.73 and 2 at 2.80 Å) [KF₆ octahedron]", "F1": "4 Rb (2 at 2.78 and 2 at 2.83 Å) and 2 K at 2.80 Å", "F2 and F3": "1 K at 2.68 to 2.73 Å and 5 Rb at 2.75 to 2.90 Å"}, "shortest_distances_of_other_pairs_Å": {"Rb–Rb": 3.77, "Rb–K": 3.95}, "lowest_mixture_of_other_formulas": [{"formula": "RbF", "space_group": "Fm-3m", "share_of_atoms": 0.727, "formation_energy_eV_per_atom": -2.916, "structure_is_from": "the Materials Project"}, {"formula": "KF", "space_group": "Fm-3m", "share_of_atoms": 0.182, "formation_energy_eV_per_atom": -2.967, "structure_is_from": "the Materials Project"}, {"formula": "Rb", "share_of_atoms": 0.091}], "energy_above_that_mixture_meV_per_atom": 66}, "notes_on_the_results": {"notes": ["The magnetic order is undecided, since no order with opposed spins was tried.", "Its Fermi level lies about 1.4 eV above a gap of about 4.5 eV, with 1 electron between them for every 11 atoms."], "on_the_method": {"known_error": "On compounds with a large volume per atom in our tests, it missed measured formation enthalpies by 0.06 eV per atom and volumes by 1.7% on average. Its competing phases and elements may have used any of our builds. Put on one zero, their energies agreed within 0.13 meV per atom in nine of ten, but about one magnetic run in fifty ended in another state."}}, "run_times": {"relaxation_and_ground_state": ["The learned potential PET-MAD, first guess at the structure, which DFT may not use (11 atoms): 16 s on 4 vCPUs (AMD EPYC).", "r²SCAN+rVV10 single point, 2 runs (11 atoms): 16 s (72 k-points, light settings) and 23 s (36 k-points, spin-polarised) on 4 vCPUs (Intel Xeon).", "r²SCAN+rVV10 single point, 4 runs (11 atoms): from 4 s (72 k-points, spin-polarised, light settings) to 21 s (405 k-points, spin-polarised) on 16 vCPUs, summing to 45 s.", "r²SCAN+rVV10 relaxation, 2 runs (11 atoms, 180 k-points, 4 steps): 16 s (spin-polarised) and 17 s on 16 vCPUs (Intel Xeon).", "r²SCAN+rVV10 single point with band energies, 3 runs (11 atoms, 405 k-points, spin-polarised): from 29 s (bands at 25 k-points) to 34 s (bands at 68 k-points) on 16 vCPUs (Intel Xeon), summing to 96 s.", "Together these used 50 vCPU-minutes."]}}